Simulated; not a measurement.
{"formula": "Ti2CoP", "space_group": "P2_1/m", "property": "electric field gradients and quadrupole couplings", "method": {"name": "r²SCAN", "program": "dft", "known_error": "In our tests on 74 crystals, 83 quadrupole couplings of various elements lay typically 10% from the measured ones, and within 25% four times in five, though small ones can be far off."}, "notes": ["The gradients are for atoms at rest. Vzz is the tensor's principal value of largest size. A coupling is the size of eQVzz/h, for the isotope's tabulated quadrupole moment Q (Stone, IAEA, INDC(NDS)-0833, 2021). A site's number counts its element's sites in the structure's order.", "The remaining notes are on the crystal's structure and ground state.", "r²SCAN puts the magnetic metals Cr, Fe and Co too low in energy beside many of their compounds, so one that has been made can seem unstable, most of all where that element is among its competing phases."], "caution": "Some of these results are doubtful; see the notes after them.", "structure": {"cell": {"a": 4.882, "b": 3.465, "c": 6.925, "beta": 109.67}, "sites": [["Ti", "2e", 0.204, 0.25, 0.4186], ["Ti", "2e", 0.7304, 0.25, 0.9354], ["Co", "2e", 0.1349, 0.25, 0.7918], ["P", "2e", 0.6337, 0.25, 0.29]], "relaxed_in": "r²SCAN", "starting_structure": "a calculated one from the Alexandria database"}, "values": {"sites": {"Ti1": {"Vzz_1e21_V_per_m2": 0.9, "asymmetry": 0.29, "isotope": "49Ti", "quadrupole_coupling_size_MHz": 5.35, "highest_NQR_line_MHz": 1.14}, "Ti2": {"Vzz_1e21_V_per_m2": -2.1, "asymmetry": 0.03, "isotope": "49Ti", "quadrupole_coupling_size_MHz": 12.5, "highest_NQR_line_MHz": 2.68}, "Co": {"Vzz_1e21_V_per_m2": -1.37, "asymmetry": 0.11, "Vzz_axis": "at 78° to its shortest bond (to P)", "isotope": "59Co", "quadrupole_coupling_size_MHz": 13.9, "highest_NQR_line_MHz": 2.99}, "P": {"Vzz_1e21_V_per_m2": 0.82, "asymmetry": 0.21}}}, "ground_state": {"method": "r²SCAN", "program": "dft", "energy_above_hull_meV_per_atom": 109, "magnetic_order": "none"}, "notes_on_the_results": {"notes": ["By Löwdin's projections, Co's d orbitals hold 7.93 electrons, and dxy + dx²−y² − (dxz + dyz)/2 − dz² is −0.06, with z along the axis of Vzz. These counts move charge from anions to cations, so they compare only between sites with like neighbours, and to about 0.03 electron. A positive imbalance makes Vzz more positive, but uneven p orbitals, which aren't counted, often outweigh it.", "At Ti1, Ti2 and P, a coarser mesh of k-points may change the gradient by up to a quarter, or by 0.04 × 10²¹ V/m² where it is small."]}, "run_times": {"this_property": ["r²SCAN single point with electric field gradients, 2 runs (8 atoms): 11 s (1,584 k-points) and 42 s (3,600 k-points) on 16 vCPUs.", "r²SCAN single point (8 atoms, 756 k-points): 26 s on 16 vCPUs (Intel Xeon).", "Together these used 21 vCPU-minutes."]}}